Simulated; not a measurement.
{"formula": "Mg2Pd3Au2", "space_group": "C2/m", "property": "Mössbauer parameters", "of": {"nucleus": "197Au"}, "method": {"name": "r²SCAN", "program": "dft", "known_error": "Those of linear gold(I) were 11 to 38% too small, and those of square-planar gold(III) up to 1.9 mm/s off, most of all where the measured one is near zero."}, "notes": ["Spin–orbit coupling is left out, which can move the gradients at and beside Au. In our tests it moved some heavy elements' by next to nothing, and Bi's in Bi₂Se₃ by over half.", "The line was fitted to shifts from −1.47 to +2.45 mm/s, so one outside that range may be further off."], "values": {"sites": {"Au": {"isomer_shift_mm_per_s": null, "quadrupole_splitting_mm_per_s": 1.2, "Vzz_1e21_V_per_m2": 11.3, "asymmetry": 0.06, "Vzz_axis": "at 56° to its shortest bond (to Mg)"}}}, "structure": {"cell": {"a": 8.849, "b": 4.034, "c": 6.412, "beta": 100.08}, "sites": [["Mg", "4i", 0.2966, 0, 0.8359], ["Pd", "2a", 0, 0, 0], ["Pd", "4i", 0.1372, 0, 0.4281], ["Au", "4i", 0.4153, 0, 0.2747]], "relaxed_in": "r²SCAN", "starting_structure": "a calculated one from the Alexandria database"}, "ground_state": {"method": "r²SCAN", "program": "dft", "energy_above_hull_meV_per_atom": 60, "magnetic_order": "none"}, "notes_on_the_results": {"notes": ["The parameters are for atoms at rest. Velocities are for the γ ray of 77.3 keV. The splitting has the sign of eQVzz, for the ground level's tabulated quadrupole moment Q of +547 mb (Stone, IAEA, INDC(NDS)-0833, 2021).", "At Au the isomer shift comes out as +2.56 mm/s.", "By Löwdin's projections in the DFT code, Au's d orbitals hold 9.78 electrons, and dxy + dx²−y² − (dxz + dyz)/2 − dz² is 0.00, with z along the axis of Vzz. These counts move charge from anions to cations, so they compare only between sites with like neighbours, and to about 0.03 electron. A positive imbalance makes Vzz more positive, but uneven p orbitals, which aren't counted, often outweigh it.", "The isomer shift is against a source in Pt, from the density at the nucleus by a straight line that is fitted to the measured shifts of 12 sites. It misses those by nearly a fifth of their range, so the shift isn't given as a value."]}, "run_times": {"this_property": ["r²SCAN single point with electric field gradients (7 atoms, 3,520 k-points): 64 s on 16 vCPUs (Intel Xeon).", "r²SCAN single point with electric field gradients on a coarser k-mesh as a check (7 atoms, 1,600 k-points): 69 s on 4 vCPUs (Intel Xeon).", "r²SCAN single point (7 atoms, 784 k-points): 38 s on 4 vCPUs (AMD EPYC).", "Together these used 24 vCPU-minutes."]}}